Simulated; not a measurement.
{"formula": "V2MoTe6", "space_group": "C2/m", "property": "Bader charges", "method": {"name": "r²SCAN+rVV10, with Bader's analysis of the density", "program": "our DFT code", "known_error": "In our tests on over 100 crystals, our DFT code's and VASP's mean charges of an element differed by 0.01 e in the median, and by about 0.3 e at most, in perchlorates, where our DFT code's match a calculation with all the electrons."}, "notes": ["Sites are numbered by element in the order of the structure's list, and are given only where an element's atoms differ by 0.05 e or more.", "A Bader charge is not an oxidation state: in a salt it's usually smaller, and in an alloy it also counts how the atoms share the space.", "Our own script averages the atoms' charges, and gives any maximum of the density on a bond between two like atoms of a non-metal or metalloid to those atoms.", "Electrons between the atoms, as in an electride, count as an atom's unless the density has a maximum there.", "The values leave out spin–orbit coupling.", "The remaining notes are on the crystal's structure and ground state.", "A non-collinear magnetic order, of which none was calculated, may be lower.", "r²SCAN+rVV10 can give a metal moments that are too large, or that the real one lacks, and can choose the wrong order."], "caution": "The crystal's structure or ground state is in some doubt; see the notes after the results.", "structure": {"cell": {"a": 14.607, "b": 3.665, "c": 9.171, "beta": 109.63}, "sites": [["V", "4i", 0.3556, 0, 0.6993], ["Mo", "2a", 0, 0, 0], ["Te", "4i", 0.0116, 0, 0.307], ["Te", "4i", 0.2931, 0, 0.3775], ["Te", "4i", 0.3546, 0, 0.9818]], "relaxed_in": "r²SCAN+rVV10", "starting_structure": "a calculated one from the Open Quantum Materials Database"}, "values": {"mean_charges_e": {"V": 1.12, "Mo": 0.72, "Te": -0.49}, "charges_of_unlike_sites_e": {"Te1": -0.52, "Te2": -0.5, "Te3": -0.46}, "mean_basin_volumes_Å3": {"V": 11.3, "Mo": 16.5, "Te": 32.0}}, "ground_state": {"method": "r²SCAN+rVV10", "program": "our DFT code", "energy_above_hull_meV_per_atom": 117, "magnetic_order": "antiferromagnetic"}, "notes_on_the_results": {"notes": ["The remaining notes are on the crystal's structure and ground state.", "In its magnetic order, a distortion strains the crystal by up to 0.9% and shifts atoms by up to 0.03 Å, which is averaged out in the structure that is given."]}, "run_times": {"this_property": ["Our DFT code, r²SCAN+rVV10 single point with Bader charges (18 atoms, 240 k-points, spin-polarised): 3.0 min on 16 vCPUs (AMD EPYC)."]}}